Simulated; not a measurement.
{"property": "formation energy and charge levels of a defect in a 2D semiconductor or insulator", "host": "monolayer WS₂ (2H)", "formula": "WS2", "defect": "Fe on a site of W beside an adatom of H", "symbol": "Fe_W–H_ad", "series": ["Atoms on a site of W, beside an adatom of H, in monolayer WS₂, with what is put in changing", "Monolayers with Fe on the site of a cation beside H as an adatom, with the host changing"], "method": "Plane-wave PAW DFT in our DFT code, on a free-standing monolayer that repeats only in its plane, with no symmetry and no vibrations. r²SCAN+rVV10 made 143 rough relaxations in a cell of 48 sites at one k-point, from different sites, remade bonds, random moves and net spins, and from the lowest neutral shapes among 120 relaxations in the learned potential PET-MAD and in another. r²SCAN+rVV10 relaxed the lowest few at each charge in the main cell of 108 sites at Γ, and HSE06, which has no dispersion here, relaxed the lowest few of those, and each charge's shape at the next. r²SCAN+rVV10 also tried HSE06's lowest. rev-vdW-DF2 relaxed only r²SCAN+rVV10's lowest, or failing that HSE06's. Each of these three functionals has its own lattice, which is held. Forces were brought under 0.025 eV/Å. The charges from −2 to +2 were tried. The screened hybrid is a single point on HSE06's structure. It is r²SCAN with a share of exact exchange that follows the sheet's calculated screening, from 7% at short range to 100% at long range. Spin–orbit coupling is only in the values that name it, which are single points with any moment along the normal. Each listed charge's lowest state in the main cell was tested by our DFT code's search for lower electronic states. A charged cell is corrected to a lone defect by our own form of the dielectric-slab correction (after Komsa and others, Phys. Rev. X 4, 031044), with r²SCAN+rVV10's static polarisabilities and the far atoms' potentials.", "lab_check_and_known_error": "This kind missed its lab check for levels, sites and ionisation energies, and passed it for the type of doping. The levels were measured by tunnelling in Mo and W dichalcogenides on substrates, while these sheets are free, and are themselves uncertain by 0.1 to 0.35 eV. With spin–orbit shifts added, HSE06's one-electron levels missed 21 measured depths by 0.30 eV on average (14% of the gap, against a mark of 10%), mostly by being shallower, and ordered 87% of clearly different pairs rightly. Its charge transition levels missed 12 by 0.29 eV (15%), the screened hybrid's by 0.27 (14%), and both ordered only 55% rightly. HSE06 had the measured type of doping in 24 of 26 cases, and the site, shape or spin in 10 of 14, some of them measured on thicker crystals, and two hosts' ionisation energies missed by 3% on average. Before doubtful measurements were set aside those were 25 of 29, 10 of 15 and, for three hosts, 6%. No formation energy was checked against a measurement. In r²SCAN+rVV10, and mostly in Mo and W dichalcogenides, a cell about twice as large moved formation energies and levels by 0.02 eV on average (under 1% of the mean energy or gap), though a shallow carrier's can move by 0.2. In that functional VASP repeated 49 formation energies to 0.02 eV on average (0.7% of their mean size), and 99 levels to under 0.01 eV (0.3% of the gap). In 59 cases from across this kind, a search with three times the starts found an HSE06 state that was over 0.1 eV lower (4% of a typical gap) at 10 of 195 charges, by up to 0.85 eV, though at none in a Mo or W dichalcogenide.", "definitions": "A defect counts as named while its guests stay near their sites and no other atom leaves its own by most of a bond. Other defects of the same atoms, such as swaps, weren't searched in full. Charge transition levels are thermodynamic, between the lowest shapes and spins found at each charge, and include the weakly screened energy of charging a sheet in vacuum. Of the band gaps, only the screened hybrid's and G₀W₀'s have that energy too, so a level just beyond another method's edge (a negative depth) can be inside a free sheet's gap. The screened hybrid's depths can be a few tenths of an eV too large, as its gap is mostly wider than G₀W₀'s and lacks spin–orbit coupling. A substrate or a dielectric would narrow the gap, and make donors and acceptors shallower. A carrier spreads over the cell if its mean weight on the outer half of the atoms is over 60% of that on all. A charge that is only such a carrier isn't counted, and a method that doesn't hold a charge has no value for its levels. A defect that is positive at mid-gap acts as a donor, and one that is negative as an acceptor, while a neutral one may still be a deep trap. There two charges are given where a level lies within 0.1 eV, and a neutral defect's spread carrier counts as given up. The screening length is 2π times the in-plane polarisability. One-electron levels are Kohn–Sham eigenvalues above that method's valence band, aligned by the far atoms with no charge correction. They're among the ten bands on either side of the last filled one, less those that spread over the cell. Without spin or spin–orbit coupling each holds two electrons. HSE06's solid reservoirs have r²SCAN+rVV10's cells, which are scaled to its own minimum unless they hold layers, chains or molecules. In a limit that is rich in one of the host's elements, the monolayer sets the other's, and no further compound is considered. A method in which the monolayer is unstable against its elements has no such limits. Heights count from the bent sheet, and nearest atoms are in Å from the defect's middle, with z along the normal. Moments are Hirshfeld's. A small v is a vacancy.", "notes": ["The functionals differ over magnetic metals, and HSE06 suits them least, so formation energies from metallic Fe are less sure, though the levels don't rest on that. In HSE06, r²SCAN+rVV10 and rev-vdW-DF2 that metal has 2.9, 2.6 and 2.1 μB, and a cohesion of 3.3, 4.9 and 5.0 eV an atom.", "Fe_W–H_ad(+1) is counted, in r²SCAN+rVV10 and the runs that start from it, with a net spin of 0 μB.", "Fe_W–H_ad(+1) has opposed moments in HSE06, which favours them, so it may be a broken-symmetry stand-in for the true spin state. Its largest moment is 3.3 μB there, and 0.0 in r²SCAN+rVV10, where a search found a state only 16 meV lower, probably with moments.", "Fe_W–H_ad(0) is counted, in r²SCAN+rVV10 and the runs that start from it, with a net spin of 1 μB.", "Fe_W–H_ad(-1) is counted, in r²SCAN+rVV10 and the runs that start from it, with a net spin of 2 μB.", "In HSE06 the level to the charge +2 lies well inside the valence band, and isn't listed.", "In the screened hybrid the charge -2 is stable over less than 0.15 eV, which is within the method's error."], "host_values": {"lattice_constants_Å": {"HSE06": [3.159], "r²SCAN+rVV10": [3.17], "rev-vdW-DF2": [3.173]}, "bonds_in_HSE06_Å": {"W–S": [2.4]}, "band_gap_eV": {"HSE06": 2.36, "screened hybrid": 2.93, "r²SCAN+rVV10": 1.97, "rev-vdW-DF2": 1.86, "r²SCAN+rVV10 with spin–orbit coupling": 1.71, "G₀W₀ from r²SCAN, on HSE06's structure": 2.7}, "valence_band_from_the_vacuum_eV": {"HSE06": -6.11, "screened hybrid": -6.43, "r²SCAN+rVV10": -5.95, "rev-vdW-DF2": -5.93, "r²SCAN+rVV10 with spin–orbit coupling": -5.72}, "static_screening_length_in_r²SCAN+rVV10_Å": 37.7, "formation_energy_eV_per_formula_unit": {"HSE06": -2.74, "r²SCAN+rVV10": -2.55, "rev-vdW-DF2": -2.49}}, "formation_energy_when_neutral_eV": {"caution": "Some of these results are doubtful; see the notes after them.", "from bcc Fe, H₂ gas and bcc W": {"HSE06": 3.71, "r²SCAN+rVV10": 3.4, "rev-vdW-DF2": 2.98}, "on the two limits": "They are lower bounds, since a guest's own compounds with the host's elements may form first, which can raise them by several eV.", "W-rich, with Fe from bcc Fe and H from H₂ gas": {"HSE06": 3.71, "r²SCAN+rVV10": 3.4, "rev-vdW-DF2": 2.98}, "S-rich, with Fe from bcc Fe and H from H₂ gas": {"HSE06": 0.97, "r²SCAN+rVV10": 0.85, "rev-vdW-DF2": 0.49}, "notes_on_the_results": {"caution": ["At the charge 0, r²SCAN+rVV10 has another shape or spin than HSE06, and rev-vdW-DF2 starts from that."]}}, "energy_to_part_it_into_its_two_neutral_defects_eV": {"HSE06": 1.62, "r²SCAN+rVV10": 1.78, "rev-vdW-DF2": 1.92}, "charge_with_the_Fermi_level_at_mid_gap": {"HSE06": "0", "screened hybrid": "0", "r²SCAN+rVV10": "0", "rev-vdW-DF2": "0"}, "charges_stable_within_the_gap": {"HSE06": [1, 0, -1], "screened hybrid": [1, 0, -1, -2]}, "charge_transition_levels": [{"transition": "(+1/0)", "from_the_vacuum_eV": {"HSE06": -5.67, "screened hybrid": -5.67, "r²SCAN+rVV10": -5.59, "rev-vdW-DF2": -5.47, "r²SCAN+rVV10 with spin–orbit coupling": -5.59}, "above_the_valence_band_eV": {"HSE06": 0.44, "screened hybrid": 0.76, "r²SCAN+rVV10": 0.36, "rev-vdW-DF2": 0.46, "r²SCAN+rVV10 with spin–orbit coupling": 0.13}, "below_the_conduction_band_eV": {"HSE06": 1.92, "screened hybrid": 2.17, "r²SCAN+rVV10": 1.61, "rev-vdW-DF2": 1.4, "r²SCAN+rVV10 with spin–orbit coupling": 1.58}, "notes_on_the_results": {"caution": ["At the charge +1, r²SCAN+rVV10 has another shape or spin than HSE06, and rev-vdW-DF2 starts from that. At the charge 0, r²SCAN+rVV10 has another shape or spin than HSE06, and rev-vdW-DF2 starts from that."]}}, {"transition": "(0/-1)", "from_the_vacuum_eV": {"HSE06": -4.68, "screened hybrid": -4.66, "r²SCAN+rVV10": -4.56, "rev-vdW-DF2": -4.46, "r²SCAN+rVV10 with spin–orbit coupling": -4.56}, "above_the_valence_band_eV": {"HSE06": 1.43, "screened hybrid": 1.77, "r²SCAN+rVV10": 1.39, "rev-vdW-DF2": 1.47, "r²SCAN+rVV10 with spin–orbit coupling": 1.17}, "below_the_conduction_band_eV": {"HSE06": 0.93, "screened hybrid": 1.16, "r²SCAN+rVV10": 0.58, "rev-vdW-DF2": 0.39, "r²SCAN+rVV10 with spin–orbit coupling": 0.54}, "notes_on_the_results": {"caution": ["At the charge 0, r²SCAN+rVV10 has another shape or spin than HSE06, and rev-vdW-DF2 starts from that. At the charge -1, r²SCAN+rVV10 has another shape or spin than HSE06, and rev-vdW-DF2 starts from that."]}}, {"transition": "(-1/-2)", "caution": "Some of these results are doubtful; see the notes after them.", "from_the_vacuum_eV": {"HSE06": -3.57, "screened hybrid": -3.55, "r²SCAN+rVV10": -3.32, "rev-vdW-DF2": -2.8, "r²SCAN+rVV10 with spin–orbit coupling": -3.31}, "above_the_valence_band_eV": {"HSE06": 2.54, "screened hybrid": 2.89, "r²SCAN+rVV10": 2.64, "rev-vdW-DF2": 3.13, "r²SCAN+rVV10 with spin–orbit coupling": 2.41}, "below_the_conduction_band_eV": {"HSE06": -0.18, "screened hybrid": 0.04, "r²SCAN+rVV10": -0.66, "rev-vdW-DF2": -1.27, "r²SCAN+rVV10 with spin–orbit coupling": -0.7}, "notes_on_the_results": {"caution": ["At the charge -1, r²SCAN+rVV10 has another shape or spin than HSE06, and rev-vdW-DF2 starts from that."]}}], "agreement_of_the_methods": "HSE06, r²SCAN+rVV10 and rev-vdW-DF2 agree on the sign of the formation energy from the elements, and span 0.73 eV, or 20% of the largest. HSE06, screened hybrid, r²SCAN+rVV10 and rev-vdW-DF2 agree on its charge at mid-gap. From the vacuum, the 4 functionals' (+1/0) levels span 0.20 eV, or 8% of HSE06's gap. From the vacuum, the 4 functionals' (0/-1) levels span 0.22 eV, or 9% of HSE06's gap. From the vacuum, the 4 functionals' (-1/-2) levels span 0.77 eV, or 33% of HSE06's gap.", "states": [{"charge": 1, "method": "HSE06", "net_spin_μB": 2, "structure": "One Fe lies 0.11 Å along the normal and 0.18 Å sideways from a site of W, with 6 S at 2.32, 2.38 (×2), 2.40 (×2) and 2.78 Å and 6 W at 3.05 (×2), 3.20 (×2) and 3.38 (×2) Å. One H lies 1.15 Å beyond the sheet's outer plane of atoms, leaning from its nearest atom, with 1 S at 1.35 Å. The Fe and the H are 4.13 Å apart.", "largest_moments_μB": ["Fe 3.34", "W -0.26", "W -0.26", "W -0.23", "W -0.23", "W -0.19", "W -0.18"], "Bader_charges_e": ["Fe +1.06", "H +0.06"], "one_electron_levels_in_the_gap_eV": {"HSE06": ["1.03: up, empty, 59% on W, 38% on S", "1.14: up, empty, 51% on W, 42% on S, 7% on Fe", "1.40: up, empty, 59% on W, 36% on S, 5% on Fe", "1.97: down, empty, 42% on W, 35% on Fe, 22% on S", "2.11 (×2): down, empty, 44% on W, 27% on S, 26% on Fe"], "r²SCAN+rVV10 with spin–orbit coupling": ["0.76 (×2): empty", "0.86 (×2): empty", "1.31 (×2): empty"]}, "charge_correction_eV": 0.8, "nearest_atoms": ["Fe 1.29 0.74 -0.09", "H -1.29 -0.74 2.77", "S -0.54 -0.32 1.72", "S -0.40 -0.24 -1.35", "S 1.13 2.57 -1.60", "S 2.79 -0.31 -1.60", "S 1.14 2.51 1.52", "S 2.75 -0.27 1.52", "S -3.67 -0.27 1.62", "S -2.07 -3.05 1.62", "W 2.70 3.44 -0.04", "W 4.33 0.61 -0.04", "W -2.09 0.64 0.09", "W -0.49 -2.14 0.09", "W -0.45 3.43 0.01", "W 2.75 -2.10 0.01", "S -2.02 2.51 1.59", "S 1.16 -3.01 1.59"], "next_states_found": [{"higher_by_eV": {"HSE06": 0.23}, "net_spin_μB": 2, "structure": "One Fe lies 0.12 Å along the normal and 0.34 Å sideways from a site of W, with 5 S at 2.27 (×3), 2.30 and 2.36 Å and 5 W at 2.91, 2.95, 3.13, 3.27 and 3.48 Å. From it, that site's other neighbours are 1 S at 2.92 Å. One H lies 1.15 Å beyond the sheet's outer plane of atoms, leaning from its nearest atom, with 1 S at 1.35 Å. The Fe and the H are 4.25 Å apart."}, {"higher_by_eV": {"HSE06": 0.44}, "net_spin_μB": 2, "structure": "One Fe lies 0.15 Å along the normal and 0.35 Å sideways from a site of W, with 5 S at 2.24, 2.27 (×2) and 2.33 (×2) Å and 5 W at 2.90, 2.95, 3.12, 3.29 and 3.47 Å. From it, that site's other neighbours are 1 S at 3.25 Å. One H lies 1.85 Å along the normal and 0.84 Å sideways from a site of W, with 1 S at 1.35 Å. The Fe and the H are 2.35 Å apart."}]}, {"charge": 0, "method": "HSE06", "net_spin_μB": 3, "structure": "One Fe lies 0.10 Å along the normal and 0.21 Å sideways from a site of W, with 6 S at 2.34, 2.38 (×2), 2.39, 2.42 and 2.75 Å and 6 W at 3.01, 3.04, 3.16, 3.25, 3.36 and 3.43 Å. One H lies 1.13 Å beyond the sheet's outer plane of atoms, leaning from its nearest atom, with 1 S at 1.35 Å. The Fe and the H are 4.08 Å apart.", "largest_moments_μB": ["Fe 3.39", "W -0.24", "W -0.20", "W -0.19", "W -0.18", "S 0.11", "W 0.10"], "Bader_charges_e": ["Fe +1.08", "H +0.04"], "one_electron_levels_in_the_gap_eV": {"HSE06": ["0.10: up, filled, 79% on S, 15% on Fe, 6% on W", "0.57: up, filled, 58% on W, 38% on S", "1.30: up, empty, 52% on W, 41% on S, 6% on Fe", "1.50: up, empty, 57% on W, 37% on S, 6% on Fe", "0.19: down, filled, 57% on W, 31% on S, 12% on Fe", "2.20: down, empty, 54% on W, 25% on Fe, 20% on S", "2.25: down, empty, 58% on W, 24% on S, 16% on Fe"], "r²SCAN+rVV10 with spin–orbit coupling": ["0.02: filled", "0.13: filled", "0.44: filled", "0.88: empty", "1.32: empty", "1.36: empty", "1.43: empty", "1.66: empty"]}, "nearest_atoms": ["Fe 1.27 0.76 -0.08", "H -1.27 -0.76 2.73", "S -0.52 -0.36 1.69", "S -0.40 -0.26 -1.35", "S 2.74 -0.34 -1.57", "S 1.12 2.57 -1.62", "S 1.13 2.52 1.53", "S 2.72 -0.30 1.53", "S -3.67 -0.31 1.60", "S -2.07 -3.08 1.61", "W 2.68 3.42 -0.03", "W 4.30 0.56 -0.02", "W -2.08 0.59 0.06", "W -0.46 -2.20 0.08", "W -0.46 3.40 0.00", "W 2.69 -2.17 0.02", "S -2.02 2.46 1.57", "S 1.15 -3.08 1.61"], "next_states_found": [{"higher_by_eV": {"HSE06": 0.11}, "net_spin_μB": 1, "structure": "One Fe lies 0.18 Å along the normal and 0.35 Å sideways from a site of W, with 5 S at 2.24 (×2), 2.27, 2.29 and 2.32 Å and 5 W at 2.89, 2.94, 3.14, 3.29 and 3.46 Å. From it, that site's other neighbours are 1 S at 2.99 Å. One H lies 1.09 Å beyond the sheet's outer plane of atoms, leaning from its nearest atom, with 1 S at 1.35 Å. The Fe and the H are 4.34 Å apart. Its moments are opposed (a broken-symmetry state), so this isn't a true gap between multiplets."}, {"higher_by_eV": {"HSE06": 0.15}, "net_spin_μB": 3, "structure": "One Fe lies 0.13 Å along the normal and 0.18 Å sideways from a site of W, with 5 S at 2.31, 2.35, 2.38, 2.41 and 2.44 Å and 6 W at 3.04, 3.06, 3.16, 3.25, 3.32 and 3.39 Å. From it, that site's other neighbours are 1 S at 3.01 Å. One H lies 1.85 Å along the normal and 0.76 Å sideways from a site of W, with 1 S at 1.36 Å. The Fe and the H are 2.20 Å apart."}]}, {"charge": -1, "method": "HSE06", "net_spin_μB": 4, "structure": "One Fe lies 0.11 Å along the normal and 0.22 Å sideways from a site of W, with 6 S at 2.37 (×3), 2.40 (×2) and 2.72 Å and 6 W at 3.01 (×2), 3.22 (×2) and 3.40 (×2) Å. One H lies 1.10 Å beyond the sheet's outer plane of atoms, leaning from its nearest atom, with 1 S at 1.35 Å. The Fe and the H are 4.07 Å apart.", "largest_moments_μB": ["Fe 3.51", "W -0.20", "W -0.20", "S 0.10", "S 0.10", "S 0.09", "S 0.09"], "Bader_charges_e": ["Fe +1.13", "H +0.02"], "one_electron_levels_in_the_gap_eV": {"HSE06": ["0.27: up, filled, 79% on S, 15% on Fe, 6% on W", "0.69: up, filled, 58% on W, 38% on S", "0.84: up, filled, 51% on W, 42% on S, 6% on Fe", "1.66: up, empty, 55% on W, 38% on S, 6% on Fe", "0.35 (×2): down, filled, 52% on W, 33% on S, 14% on Fe"], "r²SCAN+rVV10 with spin–orbit coupling": ["0.13: filled", "0.26: filled", "0.37: filled", "0.57: filled", "0.76: filled", "1.52: empty", "1.62: empty", "1.66: empty"]}, "charge_correction_eV": 0.77, "nearest_atoms": ["Fe 1.28 0.74 -0.10", "H -1.28 -0.74 2.69", "S -0.52 -0.30 1.66", "S -0.43 -0.25 -1.40", "S 1.07 2.56 -1.60", "S 2.75 -0.35 -1.60", "S 1.09 2.51 1.52", "S 2.72 -0.31 1.52", "S -2.08 -3.05 1.60", "S -3.68 -0.28 1.60", "W 4.29 0.56 -0.03", "W 2.63 3.43 -0.03", "W -2.11 0.66 0.06", "W -0.48 -2.16 0.06", "W -0.53 3.41 0.00", "W 2.68 -2.16 0.00", "S -2.08 2.50 1.59", "S 1.12 -3.05 1.59", "S 4.22 2.44 -1.57"], "next_states_found": [{"higher_by_eV": {"HSE06": 0.13}, "net_spin_μB": 4, "structure": "One Fe lies 0.13 Å along the normal and 0.18 Å sideways from a site of W, with 5 S at 2.34, 2.36 (×2) and 2.43 (×2) Å and 6 W at 3.04 (×2), 3.22 (×2) and 3.36 (×2) Å. From it, that site's other neighbours are 1 S at 2.95 Å. One H lies 1.83 Å along the normal and 0.69 Å sideways from a site of W, with 1 S at 1.37 Å. The Fe and the H are 2.17 Å apart."}, {"higher_by_eV": {"HSE06": 0.18}, "net_spin_μB": 2, "structure": "One Fe lies 0.19 Å along the normal and 0.38 Å sideways from a site of W, with 5 S at 2.23 (×2), 2.27 (×2) and 2.34 Å and 4 W at 2.88 (×2) and 3.24 (×2) Å. From it, that site's other neighbours are 1 S at 2.98 Å. One H lies 1.07 Å beyond the sheet's outer plane of atoms, leaning from its nearest atom, with 1 S at 1.35 Å. The Fe and the H are 4.34 Å apart."}]}, {"charge": -2, "method": "HSE06", "net_spin_μB": 5, "structure": "One Fe lies 0.10 Å along the normal and 0.19 Å sideways from a site of W, with 6 S at 2.37 (×2), 2.40 (×3) and 2.70 Å and 6 W at 3.05 (×2), 3.21 (×2) and 3.40 (×2) Å. One H lies 1.09 Å beyond the sheet's outer plane of atoms, leaning from its nearest atom, with 1 S at 1.35 Å. The Fe and the H are 4.03 Å apart.", "largest_moments_μB": ["Fe 3.64", "S 0.14", "S 0.14", "S 0.13", "S 0.13", "W 0.12", "W 0.12"], "Bader_charges_e": ["Fe +1.19", "H +0.00"], "one_electron_levels_in_the_gap_eV": {"HSE06": ["0.51: up, filled, 79% on S, 15% on Fe, 6% on W", "0.87: up, filled, 56% on W, 40% on S", "0.98: up, filled, 48% on W, 45% on S, 6% on Fe", "1.17: up, filled, 57% on W, 37% on S, 6% on Fe", "0.28: down, filled, 56% on W, 29% on S, 15% on Fe", "0.57 (×2): down, filled, 48% on W, 35% on S, 16% on Fe"], "r²SCAN+rVV10 with spin–orbit coupling": ["0.05: filled", "0.38 (×2): filled", "0.71: filled", "0.75: filled", "0.90: filled", "1.03: filled"]}, "charge_correction_eV": 3.12, "nearest_atoms": ["Fe 1.27 0.73 -0.09", "H -1.27 -0.73 2.68", "S -0.52 -0.30 1.63", "S -0.45 -0.26 -1.41", "S 1.10 2.55 -1.60", "S 2.76 -0.32 -1.60", "S 1.12 2.50 1.52", "S 2.72 -0.28 1.52", "S -2.08 -3.04 1.60", "S -3.68 -0.28 1.60", "W 4.32 0.63 -0.03", "W 2.70 3.42 -0.03", "W -2.12 0.65 0.05", "W -0.49 -2.16 0.05", "W -0.49 3.41 0.00", "W 2.71 -2.13 0.00", "S 1.14 -3.02 1.58", "S -2.05 2.50 1.58"], "next_states_found": [{"higher_by_eV": {"HSE06": 0.08}, "net_spin_μB": 5, "structure": "One Fe lies 0.14 Å along the normal and 0.14 Å sideways from a site of W, with 5 S at 2.36 (×3) and 2.43 (×2) Å and 6 W at 3.08 (×2), 3.20 (×2) and 3.34 (×2) Å. From it, that site's other neighbours are 1 S at 2.91 Å. One H lies 1.80 Å along the normal and 0.68 Å sideways from a site of W, with 1 S at 1.38 Å. The Fe and the H are 2.11 Å apart."}, {"higher_by_eV": {"HSE06": 0.36}, "net_spin_μB": 3, "structure": "One Fe lies 0.18 Å along the normal and 0.33 Å sideways from a site of W, with 5 S at 2.25 (×2), 2.28 (×2) and 2.41 Å and 6 W at 2.94 (×2), 3.23 (×2) and 3.53 (×2) Å. From it, that site's other neighbours are 1 S at 2.94 Å. One H lies 1.04 Å beyond the sheet's outer plane of atoms, leaning from its nearest atom, with 1 S at 1.36 Å. The Fe and the H are 4.30 Å apart."}]}], "lowest_neutral_shapes_of_the_search": [{"method": "r²SCAN+rVV10, roughly, in the small cell", "above_the_lowest_eV": 0.0, "net_spin_μB": 1, "structure": "One Fe lies 0.20 Å along the normal and 0.33 Å sideways from a site of W, with 5 S at 2.22, 2.25 (×2), 2.28 and 2.30 Å and 5 W at 2.89, 2.95, 3.11, 3.30 and 3.43 Å. From it, that site's other neighbours are 1 S at 3.01 Å. One H lies 1.09 Å beyond the sheet's outer plane of atoms, leaning from its nearest atom, with 1 S at 1.36 Å. The Fe and the H are 4.36 Å apart."}, {"method": "r²SCAN+rVV10, roughly, in the small cell", "above_the_lowest_eV": 0.21, "net_spin_μB": 1, "structure": "One Fe lies 0.21 Å along the normal and 0.36 Å sideways from a site of W, with 5 S at 2.23 (×2), 2.26, 2.28 and 2.31 Å and 5 W at 2.87, 2.94, 3.11, 3.31 and 3.47 Å. From it, that site's other neighbours are 1 S at 3.32 Å. One H lies 1.82 Å along the normal and 0.85 Å sideways from a site of W, with 1 S at 1.35 Å. The Fe and the H are 2.39 Å apart."}, {"method": "r²SCAN+rVV10, roughly, in the small cell", "above_the_lowest_eV": 0.29, "net_spin_μB": 3, "structure": "One Fe lies 0.11 Å along the normal and 0.21 Å sideways from a site of W, with 6 S at 2.30, 2.37 (×3), 2.43 and 2.76 Å and 6 W at 2.99, 3.05, 3.14, 3.27, 3.35 and 3.43 Å. One H lies 1.12 Å beyond the sheet's outer plane of atoms, leaning from its nearest atom, with 1 S at 1.36 Å. The Fe and the H are 4.10 Å apart."}, {"method": "r²SCAN+rVV10, roughly, in the small cell", "above_the_lowest_eV": 0.34, "net_spin_μB": 3, "structure": "One Fe lies 0.14 Å along the normal and 0.19 Å sideways from a site of W, with 5 S at 2.28, 2.34, 2.36, 2.40 and 2.46 Å and 6 W at 3.01, 3.06, 3.12, 3.27, 3.32 and 3.42 Å. From it, that site's other neighbours are 1 S at 3.04 Å. One H lies 1.80 Å along the normal and 0.76 Å sideways from a site of W, with 1 S at 1.36 Å. The Fe and the H are 2.17 Å apart."}], "run_times": ["r²SCAN+rVV10 single point in our DFT code (48 atoms): 13 s on 4 vCPUs (AMD EPYC).", "r²SCAN+rVV10 rough relaxations of the search, up to eight in turn, in our DFT code, 24 runs (49 atoms): 159 to 2,515 s each on 4 vCPUs (AMD EPYC, Intel Xeon).", "relaxations with a learned potential, and not DFT (49 atoms): 13 s on one shared H100.", "relaxations with the learned potential PET-MAD, and not DFT (49 atoms): 138 s on 16 vCPUs (AMD EPYC).", "r²SCAN+rVV10 single point in our DFT code, 7 runs (108 to 109 atoms): 25 to 179 s each on 16 vCPUs (AMD EPYC, Intel Xeon).", "r²SCAN+rVV10 relaxation in our DFT code, 25 runs (109 atoms): 63 to 466 s each on 16 vCPUs (AMD EPYC, Intel Xeon).", "HSE06 single point in our DFT code (108 atoms): 15 s on one H200.", "HSE06 relaxation in our DFT code, 22 runs (109 atoms): 13 to 62 s each on one H100.", "HSE06 search for a lower electronic state in our DFT code, 6 runs (109 atoms): 51 to 57 s each on one H100.", "r²SCAN+rVV10 search for a lower electronic state in our DFT code, 6 runs (109 atoms): 233 to 1,018 s each on 16 vCPUs (AMD EPYC, Intel Xeon).", "screened hybrid single point in our DFT code (108 atoms): 26 s on one H100.", "screened hybrid single point with a search for a lower electronic state in our DFT code, 5 runs (109 atoms): 95 to 110 s each on one H100.", "rev-vdW-DF2 single point in our DFT code (108 atoms): 22 s on 16 vCPUs (AMD EPYC).", "rev-vdW-DF2 relaxation with a search for a lower electronic state in our DFT code, 5 runs (109 atoms): 150 to 883 s each on 16 vCPUs (AMD EPYC, Intel Xeon).", "r²SCAN+rVV10 spin–orbit single point in our DFT code (108 atoms): 12 s on one H200.", "r²SCAN+rVV10 spin–orbit single point with a search for a lower electronic state in our DFT code, 5 runs (109 atoms): 18 to 45 s each on one H100."]}